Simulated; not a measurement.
{"formula": "Ba2Pt4AuIn3", "space_group": "P-4m2", "property": "electric field gradients and quadrupole couplings", "method": {"name": "r²SCAN", "program": "dft", "known_error": "These runs use's own PAW data, which differ from the ground state's."}, "notes": ["The gradients are for atoms at rest. Vzz is the tensor's principal value of largest size. A coupling is the size of eQVzz/h, for the isotope's tabulated quadrupole moment Q (Stone, IAEA, INDC(NDS)-0833, 2021). A site's number counts its element's sites in the structure's order.", "Spin–orbit coupling is left out, which can move the gradients at and beside Pt, Au and In. In our tests it moved some heavy elements' by next to nothing, and Bi's in Bi₂Se₃ by over half."], "structure": {"cell": {"a": 4.731, "c": 10.758}, "sites": [["Ba", "2g", 0, 0.5, 0.249], ["Pt", "1a", 0, 0, 0], ["Pt", "1b", 0.5, 0.5, 0], ["Pt", "2g", 0, 0.5, 0.6336], ["Au", "1c", 0.5, 0.5, 0.5], ["In", "1d", 0, 0, 0.5], ["In", "2g", 0, 0.5, 0.8807]], "relaxed_in": "r²SCAN", "starting_structure": "a calculated one from the Alexandria database"}, "values": {"sites": {"Ba": {"Vzz_1e21_V_per_m2": 0.31, "asymmetry": 0.6, "isotope": "137Ba", "quadrupole_coupling_size_MHz": 1.76, "highest_NQR_line_MHz": 0.931}, "Pt1": {"Vzz_1e21_V_per_m2": 16.7, "asymmetry": 0.0}, "Pt2": {"Vzz_1e21_V_per_m2": 19.4, "asymmetry": 0.0}, "Pt3": {"Vzz_1e21_V_per_m2": 13.1, "asymmetry": 0.66}, "Au": {"Vzz_1e21_V_per_m2": 4.69, "asymmetry": 0.0, "Vzz_axis": "along c", "isotope": "197Au", "quadrupole_coupling_size_MHz": 62.0, "highest_NQR_line_MHz": 31.0}, "In1": {"Vzz_1e21_V_per_m2": -0.73, "asymmetry": 0.0, "isotope": "115In", "quadrupole_coupling_size_MHz": 13.7, "highest_NQR_line_MHz": 2.28}, "In2": {"Vzz_1e21_V_per_m2": -7.27, "asymmetry": 0.12, "isotope": "115In", "quadrupole_coupling_size_MHz": 136, "highest_NQR_line_MHz": 22.6}}}, "ground_state": {"method": "r²SCAN", "program": "dft", "energy_above_hull_meV_per_atom": 61, "magnetic_order": "none"}, "notes_on_the_results": {"notes": ["By Löwdin's projections in the DFT code, Au's d orbitals hold 9.70 electrons, and dxy + dx²−y² − (dxz + dyz)/2 − dz² is −0.03, with z along the axis of Vzz. These counts move charge from anions to cations, so they compare only between sites with like neighbours, and to about 0.03 electron. A positive imbalance makes Vzz more positive, but uneven p orbitals, which aren't counted, often outweigh it.", "The gradient at Pt1, Pt2 and Pt3 is what is left of large parts that cancel.", "The gradient at Au is less sure than the known error says. Those of linear gold(I) were 11 to 38% too small, and those of square-planar gold(III) up to 1.9 mm/s off, most of all where the measured one is near zero.", "At Ba, Pt1, Pt2, Pt3, In1 and In2, a coarser mesh of k-points may change the gradient by up to a quarter, or by 0.04 × 10²¹ V/m² where it is small.", "We haven't compared a gradient at Pt1, Pt2 and Pt3 with measurement, so the known error doesn't cover it."]}, "run_times": {"this_property": ["r²SCAN single point with electric field gradients (10 atoms, 1,620 k-points): 3.4 min on 4 vCPUs (Intel Xeon).", "r²SCAN single point with electric field gradients on a coarser k-mesh as a check (10 atoms, 768 k-points): 59 s on 4 vCPUs (Intel Xeon).", "r²SCAN single point (10 atoms, 384 k-points): 38 s on 4 vCPUs (AMD EPYC).", "Together these used 20 vCPU-minutes."]}}